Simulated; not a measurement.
{"formula": "Cd0.5Mn0.5Se", "space_group": "P6_3mc", "property": "random alloy", "of": {"alloy": "Cd1-xMnxSe", "x": 0.5}, "method": {"name": "r²SCAN+rVV10 on a special quasirandom cell of 64 atoms, at 0 K and without the entropy of mixing; the gap is HSE06's without spin–orbit coupling, from that cell's highest filled level to its lowest empty one", "program": "The DFT code, and icet 4.0 for the arrangement", "known_error": "In our tests on eight chalcogenides of divalent manganese, HSE06 missed the measured gap by 0.3 eV on average, and was about 1 eV too narrow in the one oxide."}, "notes": ["The gap is that of one small arrangement, whose outermost levels may lie on a few atoms, so it can differ in a larger cell.", "The cell's spins were started in the antiferromagnetic order that was found for MnSe. No other start was tried, so a lower state may exist, and a real alloy's spins may be disordered. The mixing energy is taken from each end member's own lowest state, which for CdSe has no moments.", "Without a U, r²SCAN's gap in a compound with moments on an open d shell can be several times too narrow, or missing.", "r²SCAN+rVV10 can choose the wrong magnetic order for an end member, or give one to a crystal that really has none.", "The distances are means over each shared site's 4 nearest atoms."], "values": {"band_gap_eV": 2.29, "mixing_energy_meV_per_atom": 6.3, "interaction_parameter_eV_per_shared_site": 0.05, "formation_energy_eV_per_atom": -0.808, "net_spin_moment_μB_per_atom": 0.0, "mean_sizes_of_spin_moments_in_atomic_spheres_μB": {"Mn": 4.27}, "density_g_per_cm3": 5.09, "volume_Å3_per_atom": 26.52, "volume_above_vegards_law_percent": 0.2, "mean_nearest_neighbour_distances_Å": {"Cd–Se": 2.64, "Mn–Se": 2.53}}, "structure": {"cell": {"a": 4.215, "c": 6.896}, "sites": [[{"Cd": 0.5, "Mn": 0.5}, "2b", "1/3", "2/3", 0], ["Se", "2b", "1/3", "2/3", 0.3748]], "relaxed_in": "r²SCAN+rVV10", "starting_structure": "one between the relaxed CdSe and MnSe, both begun in the structure of CdSe, which is a measured one from the Crystallography Open Database"}, "ground_state": {"method": "r²SCAN+rVV10", "program": "dft", "energy_above_hull_meV_per_atom": 20}, "notes_on_the_results": {"notes": ["Among measured and predicted phases the hull is of CdSe (P6_3mc) and MnSe (P6_3/mmc), and lies 14 meV per atom below the end members in this structure, from which the mixing energy is taken.", "The structure is the supercell's average, in CdSe's symmetry, and the atoms lie up to 0.17 Å from its sites. A learned potential took the relaxation's first steps, and DFT finished it.", "The formation energy is relative to antiferromagnetic δ-Mn (lower in r²SCAN+rVV10 than its usual form), hcp Cd and trigonal Se.", "Another structure of this formula, one from the Materials Project in space group P3m1, lies 3 meV per atom above the crystal, which counts as a tie, and has nearly the same volume."]}, "run_times": {"this_property": ["r²SCAN+rVV10 single point, 2 runs (4 atoms): 6 s (486 k-points) and 10 s (108 k-points, spin-polarised) on 4 vCPUs (AMD EPYC).", "r²SCAN+rVV10 relaxation (4 atoms, 108 k-points, 5 steps): 6 s on 4 vCPUs (AMD EPYC 9R45).", "r²SCAN+rVV10 single point with band energies, 2 runs (4 atoms, 108 k-points): 7 s (bands at 3 k-points) and 12 s (bands at 64 k-points) on 4 vCPUs (Intel Xeon).", "The learned potential PET-OMat, first guess at the structure, which DFT may not use (4 atoms): 9 s on 4 vCPUs (AMD EPYC).", "r²SCAN+rVV10 single point, 11 runs (spin-polarised): from 7 s (4 atoms, 144 k-points, light settings) to 27 s (8 atoms, 192 k-points) on 4 vCPUs (AMD EPYC), summing to 2.3 min.", "r²SCAN+rVV10 single point (64 atoms, 3×3×3 k-mesh, spin-polarised): 4.0 min on 16 vCPUs (AMD EPYC).", "r²SCAN+rVV10 relaxation (4 atoms, 245 k-points, spin-polarised, 5 steps): 16 s on 4 vCPUs (AMD EPYC).", "r²SCAN+rVV10 relaxation, 2 runs (spin-polarised): 9 s (8 atoms, 48 k-points, 5 steps) and 2.6 min (64 atoms, 8 k-points, 4 steps) on 16 vCPUs (AMD EPYC).", "r²SCAN+rVV10 single point with band energies, 6 runs (spin-polarised): from 9 s (8 atoms, 192 k-points, bands at 7 k-points) to 10 min (64 atoms, 3×3×3 k-mesh, bands at 52 k-points) on 16 vCPUs (AMD EPYC), summing to 24 min.", "The learned potential PET-OMat, relaxations of the shaken end members, with the choice of their supercell (64 atoms): 28 s on 4 vCPUs (AMD EPYC).", "icet and the learned potential PET-OMat, search for a special quasirandom structure, and its relaxation to start DFT from (64 atoms): 27 s on 4 vCPUs (AMD EPYC).", "HSE06 single point with band energies (64 atoms, 4 k-points, bands at 1 k-point, spin-polarised): 3.8 min on 32 vCPUs (AMD EPYC).", "Together these used 10 vCPU-hours.", "Its runs, timed or not, include those on its pure end members."]}}